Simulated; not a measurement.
{"formula": "Al4SnS7", "space_group": "Pmn2_1", "property": "band gap", "method": {"name": "HSE06, without phonons or spin–orbit coupling, but for the values that name the coupling", "program": "dft", "known_error": "In our tests on 150 semiconductors to which it gave 1 to 4 eV, HSE06 missed the measured gap by 0.3 eV on average, and was up to about 1 eV too narrow in ionic ones."}, "notes": ["HSE06's band edges were sought on its k-mesh, at points where the ground state's bands lie at or near their edges, and where its own levels pointed to a narrower gap. So a place that symmetry doesn't fix is usually taken from those bands, and is only rough.", "The change that spin–orbit coupling makes to the gap is from HSE06 made self-consistent with it.", "In our tests on 16 gaps under 4 eV, HSE06 with the coupling was 0.2 eV narrower than measured on average, and it can be 1 eV narrower in an ionic crystal.", "Coordinates of k are in the reciprocal axes of the conventional cell.", "The remaining notes are on the crystal's structure and ground state.", "The crystal lies 8 meV per atom above another structure of this formula, one built by analogy with a form of Ga₄SnS₇, in space group Pc."], "values": {"band_gap_eV": 3.87, "gap_type": "indirect", "valence_top_at": "near k = (0, 0, 0.41)", "conduction_bottom_at": "zone-boundary point k = (0.5, 0.5, 0.5)", "least_direct_gap_eV": 3.92, "least_direct_gap_at": "near k = (0, 0, 0.33)", "band_gap_with_spin_orbit_eV": 3.79, "least_direct_gap_with_spin_orbit_eV": 3.85}, "structure": {"cell": {"a": 14.981, "b": 6.389, "c": 5.983}, "sites": [["Al", "4b", 0.1231, 0.1596, 0], ["Al", "4b", 0.2465, 0.68, 0.0077], ["Sn", "2a", 0, 0.4821, 0.5304], ["S", "2a", 0, 0.3426, 0.1028], ["S", "4b", 0.1207, 0.1869, 0.6194], ["S", "4b", 0.1242, 0.8347, 0.1188], ["S", "4b", 0.2464, 0.338, 0.1242]], "relaxed_in": "r²SCAN", "starting_structure": "a calculated one from the Alexandria database"}, "ground_state": {"method": "r²SCAN", "program": "dft", "energy_above_hull_meV_per_atom": 8, "band_gap_eV": 3.32, "band_gap_with_spin_orbit_eV": 3.24, "magnetic_order": "none"}, "run_times": {"this_property": ["HSE06 single point with band energies, 2 runs (24 atoms): 24 s (8 k-points, bands at 3 k-points) and 43 s (12 k-points, bands at 10 k-points) on 16 vCPUs (AMD EPYC).", "HSE06+SOC single point with band energies (24 atoms, 8 k-points, bands at 3 k-points): 75 s on 32 vCPUs (AMD EPYC).", "Together these used 58 vCPU-minutes."]}}